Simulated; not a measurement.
{"material": "amorphous Si₂N₂O", "defect": "Br in place of N", "method": "These results are calculated by density functional theory, in the hybrid HSE06 unless a key names another functional. The film is modelled by 6 periodic cells, with no surface, which were chosen from 32 for a low energy, a wide gap and few dangling bonds. First the learned potential PET-MAD-S 1.6 quenched 1 from the melt at about 60 K/ps, with springs to keep hot anions from pairing; learned NEP potentials quenched 5 from the melt at about 4 K/ps and a chosen density, with springs against gas molecules, and the learned PET-MAD-S 1.6 annealed those. r²SCAN then aged each by keeping whichever of over 100 local disturbances lowered it, and r²SCAN+rVV10 relaxed it to zero stress. Plain r²SCAN then relaxed its atoms once more. Each site is a random N atom of a cell. The film only relaxes about the defect, and isn't melted or annealed with it, so an impurity that was there during growth may be bonded otherwise. Our plane-wave PAW DFT code relaxed each charge at fixed volume and spin, first in r²SCAN (500 eV) from distorted starts and from the neighbouring charges' structures, and then in HSE06 (450 eV) from the best of those, at the k-point (¼, ¼, ¼), with Γ too for the band edges. Spin–orbit coupling and zero-point motion are left out. Charged cells have Kumagai and Oba's correction, and vertical levels that of Gake et al., both in our own code, with the film's dielectric constants from perturbation theory in r²SCAN, at Γ in one to three of its cells.", "known_error": "In our tests, mostly on vacancies, H and main-group guests in oxides and nitrides, a site's thermodynamic level in HSE06 moved by 0.05 eV in VASP at the same structures (root mean square), by 0.2 in a cell four times as large, and by 0.2 with 60% more starts, which moved a mean of six sites by 0.1. Most hardly moved, and a few by 1 eV or more. Those starts moved HSE06's vertical levels by 0.4 eV, and formation energies in both HSE06 and r²SCAN by 0.2, apart from two sites in Si₃N₄. Where we compared them, HSE06's gaps of such cells lay from about 1.5 eV under measured ones (SiO₂ and AlN) to about 1 over (Nb₂O₅), so whether a level near an edge is in a real film's gap isn't settled.", "check_against_measurements": "We found no measured level of an identified defect in an amorphous nitride. In HSE06, eleven vertical levels in amorphous oxides were 0.9 eV from measured absorption, photoemission and detrapping energies (root mean square), which misses our bar of 0.6, though an absorption also has the attraction that these leave out. The error in a change was 1.2 eV, against 2.1 for predicting none. HSE06's thermodynamic levels in two silicate glasses failed against redox potentials in melts: under 80% of pairs were in order, and changes were worse than predicting none. A melt compensates each charge and these cells don't, and the errors follow the defect's charge, by about 1 eV for each unit.", "warnings": ["Some of these results are doubtful; see the notes after them."], "definitions": "A level is the Fermi level at which two relaxed charges are equal in energy, whatever barrier lies between them. A vertical level keeps the atoms of its first charge, and has no attraction between electron and hole. Each method's edges are its own highest filled and lowest empty levels of the same cell with nothing added. They can be tail states, and they and the film's own traps can lie on the miscoordinated atoms that a fast quench leaves. U is the level at which a charge gains an electron less that at which it loses one. It is given only at sites where every carrier is on or beside the defect, so its mean needn't be the difference of the mean levels. A carrier counts as spread if under about half of it lies in a sphere of 15 atoms' volume. So small a cell can't hold a shallow, hydrogen-like state. A state with no unpaired electron is spin-restricted. Each method has its own state of each charge, which is the lowest that it found, except that one with a spread carrier has to be 0.7 eV lower to count, and one with a carrier trapped elsewhere 0.5 eV. Charges that weren't tried can be lower, as the film itself can trap further carriers. A bond is any contact within 0.45 Å of the covalent radii's sum that no third atom bridges at over 80°. Formation energies have the Fermi level at the method's own valence edge, and exchange atoms with solid Br₂ and N₂ molecules. They leave out what the glass itself gained, where undoing the defect shows a gain. An atom's spin or share is that in its Voronoi cell.", "charges_tried": ["+2", "+1", "0", "−1"], "site": "4 of 6", "place_angstrom": [6.26, 9.37, 9.93], "bonds_of_the_N_that_was_there_in_r2scan": "Si at 1.68, Si at 1.73, Si at 1.78 Å", "the_host_cells_atoms_by_number_of_bonds_in_r2scan": {"N": {"2": 1, "3": 42, "4": 1}, "O": {"2": 21, "3": 1}, "Si": {"4": 43, "5": 1}}, "structure_before_relaxing_made_from_the_r2scan_host": {"lattice_angstrom": [[10.914, -0.054, 0.13], [-0.053, 10.966, 0.241], [0.13, 0.241, 10.804]], "positions_angstrom": {"N1": [7.07, 7.89, 7.65], "N2": [8.35, 8.56, 3.06], "N3": [9.15, 5.31, 3.82], "N4": [4.66, 2.95, 1.29], "N5": [0.16, 7.31, 9.92], "N6": [0.18, 7.77, 3.77], "N7": [9.4, 1.36, 2.13], "N8": [4.72, 7.59, 9.45], "N9": [7.15, 4.11, 5.3], "N10": [1.96, 6.48, 0.44], "N11": [10.13, 6.5, 1.86], "N12": [2.48, 6.41, 8.42], "N13": [0.32, 10.53, 9.38], "N14": [7.04, 9.57, 5.29], "N15": [10.69, 0.41, 7.08], "N16": [4.58, 2.88, 9.33], "N17": [0.65, 8.8, 1.21], "N18": [1.11, 5.06, 3.79], "N19": [4.57, 0.67, 7.57], "N20": [6.7, 1.43, 5.86], "N21": [10.74, 10.15, 3.73], "N22": [9.74, 8.45, 8.15], "N23": [2.72, 9.41, 2.91], "N24": [6.81, 4.29, 10.28], "N25": [9.08, 0.67, 4.9], "N26": [0.22, 2.04, 4.36], "N27": [8.83, 8.58, 10.92], "N28": [4.14, 2.86, 6.56], "N29": [2.09, 1.67, 8.58], "N30": [4.63, 4.91, 4.65], "N31": [6.81, 4.12, 2.55], "N32": [9.22, 5.74, 6.67], "N33": [9.28, 2.9, 6.58], "N34": [4.42, 7.42, 1.33], "N35": [1.86, 0.17, 0.3], "N36": [9.03, 4.03, 0.93], "N37": [4.16, 11.0, 5.42], "N38": [3.83, 0.69, 2.48], "N39": [4.1, 5.25, 10.42], "N40": [7.07, 0.14, 3.15], "N41": [5.15, 9.08, 3.41], "N42": [2.75, 3.19, 3.56], "N43": [4.99, 5.14, 7.8], "O44": [4.12, 9.87, 0.55], "O45": [9.26, 8.27, 5.68], "O46": [2.71, 5.19, 6.16], "O47": [7.08, 1.91, 0.96], "O48": [8.5, 10.62, 9.13], "O49": [2.2, 10.32, 7.25], "O50": [0.53, 4.55, 7.42], "O51": [0.39, 3.21, 2.02], "O52": [0.66, 7.03, 6.59], "O53": [3.16, 6.91, 3.8], "O54": [2.4, 3.08, 10.89], "O55": [7.64, 10.5, 0.95], "O56": [7.62, 6.35, 1.67], "O57": [9.33, 3.99, 8.99], "O58": [6.92, 3.19, 7.84], "O59": [5.27, 2.46, 3.88], "O60": [7.24, 6.82, 5.12], "O61": [8.61, 6.26, 9.69], "O62": [4.64, 9.01, 7.33], "O63": [10.91, 2.27, 10.65], "O64": [2.31, 8.95, 9.78], "O65": [3.49, 5.1, 2.18], "Si66": [10.14, 1.57, 5.9], "Si67": [4.92, 8.69, 10.79], "Si68": [10.18, 0.81, 3.57], "Si69": [3.12, 10.66, 1.51], "Si70": [9.83, 4.28, 7.47], "Si71": [10.1, 2.67, 1.21], "Si72": [4.06, 10.4, 3.85], "Si73": [8.49, 4.71, 10.17], "Si74": [4.24, 4.56, 6.29], "Si75": [7.34, 8.14, 6.09], "Si76": [5.95, 3.99, 4.05], "Si77": [0.45, 7.12, 0.78], "Si78": [3.76, 2.05, 8.1], "Si79": [3.02, 5.13, 3.75], "Si80": [7.46, 0.29, 4.84], "Si81": [9.49, 7.61, 9.65], "Si82": [1.08, 3.31, 3.5], "Si83": [1.27, 9.93, 10.63], "Si84": [4.96, 1.43, 6.0], "Si85": [6.85, 9.4, 3.58], "Si86": [3.91, 3.59, 10.72], "Si87": [3.82, 10.33, 7.02], "Si88": [7.53, 2.85, 6.39], "Si89": [4.01, 2.37, 2.79], "Si90": [1.83, 7.37, 9.63], "Si91": [4.12, 6.09, 8.93], "Si92": [8.19, 5.49, 5.26], "Si93": [9.91, 10.19, 8.44], "Si94": [7.82, 0.76, 1.75], "Si95": [9.74, 8.76, 4.12], "Si96": [0.96, 9.08, 2.88], "Si97": [5.79, 8.5, 8.45], "Si98": [8.3, 4.97, 2.28], "Si99": [8.69, 7.56, 1.66], "Si100": [5.88, 3.93, 8.82], "Si101": [3.5, 6.02, 0.91], "Si102": [1.57, 5.78, 7.13], "Si103": [6.31, 3.32, 1.07], "Si104": [1.55, 1.88, 10.25], "Si105": [3.93, 7.98, 2.88], "Si106": [10.0, 7.32, 6.88], "Si107": [7.79, 9.88, 10.4], "Si108": [1.26, 0.34, 7.84], "Si109": [10.73, 6.05, 3.49], "Br110": [6.26, 9.37, 9.93]}}, "gap_in_hse06_ev": 4.78, "gap_in_r2scan_ev": 3.81, "levels": [{"charges": "+2/+1", "above_valence_edge_in_hse06_ev": 2.78, "below_conduction_edge_in_hse06_ev": 2.0, "above_valence_edge_in_r2scan_ev": 2.0, "notes_on_hse06": ["Here a carrier lies mainly on the film's atoms beyond the defect's first neighbours at charge +1, in a trap that the film has anyway or that the defect made."]}, {"charges": "+1/0", "above_valence_edge_in_hse06_ev": 0.6, "below_conduction_edge_in_hse06_ev": 4.18, "above_valence_edge_in_r2scan_ev": 0.09, "notes_on_hse06": ["Here a carrier lies mainly on the film's atoms beyond the defect's first neighbours at charge +1, in a trap that the film has anyway or that the defect made."]}, {"charges": "0/−1", "above_valence_edge_in_hse06_ev": 3.5, "below_conduction_edge_in_hse06_ev": 1.28, "above_valence_edge_in_r2scan_ev": 2.78, "notes_on_hse06": ["Here the spin changes on the atoms beside the Br, and hardly on the Br itself."]}, {"charges": "+2/0", "above_valence_edge_in_hse06_ev": 1.69, "below_conduction_edge_in_hse06_ev": 3.09, "above_valence_edge_in_r2scan_ev": 1.04}], "vertical_levels": [{"from_charge": "−1", "to_charge": "0", "above_valence_edge_in_hse06_ev": 1.85, "below_conduction_edge_in_hse06_ev": 2.93}], "states_in_hse06": [{"charge": "+2", "unpaired_electrons": 0, "lowest_of_the_charges_tried_at_fermi_levels": "below 1.69 eV", "formation_energy_in_r2scan_ev": 0.5, "correction_included_in_hse06_ev": 1.21, "bonds_of_the_added_Br": "Si at 2.28, Si at 2.41 Å", "unpaired_electrons_tried_in_either_method": [0], "starts": {"HSE06": 1, "r²SCAN": 8}, "largest_force_ev_per_angstrom": 0.023, "relaxed_positions_of_atoms_that_moved_over_0.15_angstrom": {"N5": [0.12, 7.46, 9.91], "N8": [4.82, 7.71, 9.43], "N10": [1.75, 6.23, 0.44], "N13": [0.57, 10.33, 9.24], "N19": [4.5, 0.7, 7.42], "N34": [4.04, 7.43, 1.28], "O48": [8.91, 10.76, 9.31], "O49": [2.2, 10.34, 7.09], "O55": [7.8, 10.52, 1.06], "O62": [4.49, 8.97, 7.12], "O64": [2.52, 8.76, 10.02], "Si67": [4.11, 8.62, 10.71], "Si84": [4.96, 1.52, 5.86], "Si87": [3.79, 10.39, 6.83], "Si90": [1.74, 7.16, 9.67], "Si93": [10.08, 10.14, 8.39], "Si97": [5.64, 8.48, 8.16], "Si101": [3.32, 5.9, 0.96], "Si107": [8.1, 10.04, 10.49], "Br110": [6.18, 10.5, 9.35]}}, {"charge": "+1", "unpaired_electrons": 1, "carriers": "some trapped elsewhere in the film", "formation_energy_in_r2scan_ev": 2.5, "correction_included_in_hse06_ev": 0.44, "bonds_of_the_added_Br": "Si at 2.30, Si at 2.42 Å", "atoms_with_most_spin": [{"atom": "Si67", "spin": 0.59, "from_the_added_atom_angstrom": 2.8, "bonds": "O at 1.67, N at 1.69, N at 1.77 Å"}], "other_minima": [{"uncorrected_energy_over_this_in_hse06_ev": 0.72, "unpaired_electrons": 1, "carriers": "on or beside the defect"}, {"uncorrected_energy_over_this_in_hse06_ev": 1.26, "unpaired_electrons": 1}], "unpaired_electrons_tried_in_either_method": [1], "starts": {"HSE06": 4, "r²SCAN": 19}, "largest_force_ev_per_angstrom": 0.032, "relaxed_positions_of_atoms_that_moved_over_0.15_angstrom": {"N8": [4.9, 7.68, 9.5], "N13": [0.47, 10.48, 9.3], "N19": [4.48, 0.7, 7.44], "N34": [4.28, 7.31, 1.44], "O48": [8.81, 10.73, 9.26], "O55": [7.81, 10.53, 1.04], "O62": [4.44, 8.96, 7.17], "O65": [3.34, 5.04, 2.23], "Si67": [5.05, 8.55, 11.04], "Si87": [3.75, 10.38, 6.87], "Si97": [5.61, 8.49, 8.19], "Si101": [3.37, 5.95, 0.96], "Si107": [8.04, 10.01, 10.48], "Br110": [6.13, 10.56, 9.33]}}, {"charge": "0", "unpaired_electrons": 0, "carriers": "on or beside the defect", "lowest_of_the_charges_tried_at_fermi_levels": "above 1.69 eV and below 3.50 eV", "formation_energy_in_r2scan_ev": 2.59, "bonds_of_the_added_Br": "Si at 2.24, Si at 2.57 Å", "shortest_new_or_shortened_unbridged_contacts_between_the_films_cations": ["Si75–Si97 at 2.36 Å"], "unpaired_electrons_tried_in_either_method": [0, 2], "starts": {"HSE06": 1, "r²SCAN": 23}, "largest_force_ev_per_angstrom": 0.021, "relaxed_positions_of_atoms_that_moved_over_0.15_angstrom": {"N1": [6.4, 9.36, 9.92], "N2": [8.42, 8.43, 3.2], "N5": [0.04, 7.41, 9.72], "N6": [0.29, 7.69, 3.58], "N7": [9.29, 1.2, 2.21], "N10": [1.85, 6.57, 0.34], "N14": [7.23, 9.44, 5.59], "N15": [10.75, 0.93, 7.32], "N17": [0.44, 8.84, 1.07], "N20": [6.72, 1.58, 5.76], "N22": [8.93, 7.97, 7.96], "N23": [2.68, 9.25, 2.62], "N24": [6.82, 4.12, 10.3], "N32": [9.35, 5.59, 6.61], "N36": [8.98, 3.86, 0.98], "N37": [4.41, 11.07, 5.37], "N38": [4.06, 0.6, 2.43], "N40": [6.86, -0.01, 3.46], "N41": [5.25, 8.97, 3.51], "O45": [9.66, 8.28, 5.67], "O47": [6.93, 1.72, 1.13], "O48": [8.91, 11.08, 10.28], "O49": [2.23, 10.48, 7.07], "O51": [0.33, 3.05, 2.03], "O52": [0.65, 7.04, 6.79], "O55": [7.3, 10.2, 1.39], "O60": [7.36, 6.91, 5.74], "O61": [8.51, 6.12, 9.87], "O63": [10.93, 2.12, 10.7], "O65": [3.29, 5.11, 2.1], "Si69": [3.21, 10.53, 1.55], "Si71": [10.03, 2.49, 1.25], "Si72": [4.94, 10.68, 3.81], "Si73": [8.49, 4.55, 10.21], "Si75": [7.48, 8.19, 6.82], "Si77": [0.3, 7.17, 0.63], "Si80": [7.54, 0.19, 5.14], "Si81": [9.26, 7.52, 9.6], "Si85": [6.95, 9.1, 3.91], "Si87": [3.87, 10.43, 6.9], "Si93": [9.83, 11.17, 8.92], "Si94": [7.67, 0.6, 1.97], "Si95": [9.91, 8.67, 4.13], "Si96": [0.99, 9.02, 2.7], "Si107": [7.83, 9.89, 10.72], "Br110": [7.82, 10.99, 7.92]}}, {"charge": "−1", "unpaired_electrons": 1, "carriers": "on or beside the defect", "lowest_of_the_charges_tried_at_fermi_levels": "above 3.50 eV", "formation_energy_in_r2scan_ev": 5.37, "correction_included_in_hse06_ev": 0.05, "bonds_of_the_added_Br": "Si at 2.37, Si at 2.51 Å", "shortest_new_or_shortened_unbridged_contacts_between_the_films_cations": ["Si75–Si97 at 2.35 Å"], "atoms_with_most_spin": [{"atom": "Si93", "spin": 0.58, "from_the_added_atom_angstrom": 2.4, "bonds": "O at 1.71, N at 1.75, N at 1.94, Br at 2.37 Å"}, {"atom": "N15", "spin": 0.11, "from_the_added_atom_angstrom": 3.1, "bonds": "Si at 1.66, Si at 1.66, Si at 1.94 Å"}], "unpaired_electrons_tried_in_either_method": [1], "starts": {"HSE06": 1, "r²SCAN": 34}, "largest_force_ev_per_angstrom": 0.013, "relaxed_positions_of_atoms_that_moved_over_0.15_angstrom": {"N1": [6.39, 9.35, 9.95], "N2": [8.42, 8.44, 3.2], "N5": [0.02, 7.41, 9.72], "N6": [0.29, 7.7, 3.57], "N7": [9.27, 1.2, 2.19], "N10": [1.85, 6.61, 0.34], "N13": [0.33, 10.75, 9.35], "N14": [7.23, 9.41, 5.58], "N15": [10.86, 0.94, 7.2], "N17": [0.42, 8.87, 1.06], "N20": [6.73, 1.58, 5.77], "N22": [8.92, 7.92, 7.96], "N23": [2.66, 9.26, 2.63], "N24": [6.81, 4.13, 10.31], "N32": [9.38, 5.57, 6.58], "N36": [8.96, 3.87, 0.97], "N37": [4.41, 11.08, 5.39], "N38": [4.06, 0.6, 2.45], "N40": [6.87, 0.0, 3.49], "N41": [5.24, 8.98, 3.52], "O45": [9.67, 8.27, 5.67], "O47": [6.91, 1.71, 1.15], "O48": [8.82, 11.11, 10.37], "O49": [2.26, 10.43, 7.13], "O52": [0.66, 7.04, 6.79], "O55": [7.24, 10.16, 1.44], "O60": [7.36, 6.89, 5.75], "O61": [8.48, 6.15, 9.91], "O64": [2.2, 9.06, 9.68], "O65": [3.27, 5.13, 2.09], "Si69": [3.2, 10.54, 1.57], "Si71": [10.02, 2.51, 1.25], "Si72": [4.95, 10.69, 3.83], "Si75": [7.49, 8.19, 6.84], "Si77": [0.29, 7.2, 0.62], "Si80": [7.56, 0.17, 5.2], "Si81": [9.25, 7.53, 9.61], "Si85": [6.95, 9.12, 3.9], "Si90": [1.74, 7.48, 9.52], "Si93": [9.81, 11.63, 9.08], "Si94": [7.65, 0.58, 1.98], "Si95": [9.91, 8.68, 4.14], "Si96": [0.98, 9.04, 2.69], "Si101": [3.39, 6.11, 0.87], "Si106": [9.98, 7.18, 6.83], "Si107": [7.82, 9.91, 10.75], "Br110": [7.9, 10.87, 7.91]}}], "notes_on_the_results": {"warnings": ["In Si₃N₄, in both HSE06 and r²SCAN, a longer search lowered a few sites of defects in place of N by 2 eV or more, as the network rebonded about them, so these formation energies are the least settled."]}}